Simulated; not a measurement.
{"formula": "Fr2LiGaF6", "space_group": "P-3m1", "property": "relaxed structure and formation energy", "method": {"name": "r²SCAN", "program": "dft", "known_error": "On oxides and halides in our tests, it missed measured formation enthalpies by 0.07 eV per atom and volumes by 1% on average."}, "notes": ["A learned potential took the relaxation's first steps, and DFT finished it. No distortion of lower symmetry was looked for, except any that an order of spins or orbitals brings, so the crystal may be unstable against one.", "The values with spin–orbit coupling rest on a further run, with no atom moved. All the others leave it out.", "The hull is built from a list of measured and predicted phases of these elements, in the same method. Most of those were relaxed by a learned potential and then loosely by DFT, which in a few left the potential's cell as it was.", "Our list of phases has no other structure of this formula, so none was compared.", "Nearly all the compounds of Fr from which the hull is built are copies of like elements' compounds, so a missing competing phase is likelier than usual.", "Francium has no stable isotope, so this crystal is radioactive.", "The gap of a halide in r²SCAN is typically 25 to 35% too narrow, by our tests.", "With spin–orbit coupling a gap in r²SCAN is usually too narrow, so it needn't be nearer the real one than the gap without."], "structure": {"cell": {"a": 6.377, "c": 5.077}, "sites": [["Fr", "2d", "1/3", "2/3", 0.2288], ["Li", "1a", 0, 0, 0], ["Ga", "1b", 0, 0, 0.5], ["F", "6i", 0.1356, 0.8644, 0.73]], "relaxed_in": "r²SCAN", "before_relaxation": {"source": "a guess, made by putting other elements into another crystal's structure, with its cell estimated from like compounds, by learned potentials and a fit to DFT's volumes", "space_group": "P-3m1", "cell": {"a": 6.322, "c": 5.1}, "sites": [["Fr", "2d", "1/3", "2/3", 0.226], ["Li", "1a", 0, 0, 0], ["Ga", "1b", 0, 0, 0.5], ["F", "6i", 0.139, 0.861, 0.7315]]}}, "values": {"formation_energy_eV_per_atom": -3.047, "energy_above_hull_meV_per_atom": 0, "band_gap_eV": 6.99, "gap_is_direct": false, "least_direct_gap_eV": 7.02, "density_g_per_cm3": 5.91, "volume_Å3_per_atom": 17.88, "magnetic_order": "none", "formation_energy_with_spin_orbit_eV_per_atom": -3.047, "band_gap_with_spin_orbit_eV": 6.75, "least_direct_gap_with_spin_orbit_eV": 6.75, "dimensions_of_bonding": 3, "is_polar": false, "nearest_neighbours_Å": {"Ga–F": 1.9, "Li–F": 2.03, "Fr–F": 3.21}, "neighbours": {"Fr": "12 F (6 at 3.21, 3 at 3.34 and 3 at 3.35 Å) [distorted FrF₁₂ anticuboctahedron]", "Li": "6 F at 2.03 Å [LiF₆ octahedron, angles 79 to 101°]", "Ga": "6 F at 1.90 Å [GaF₆ octahedron, angles 86 to 94°]", "F": "1 Ga at 1.90 Å, 1 Li at 2.03 Å and 4 Fr (2 at 3.21, 1 at 3.34 and 1 at 3.35 Å)"}, "shortest_distances_of_other_pairs_Å": {"Li–Ga": 2.54, "Fr–Li": 3.86, "Fr–Ga": 3.93}, "lowest_mixture_of_other_formulas": [{"formula": "Fr2GaF5", "space_group": "P4/mmm", "share_of_atoms": 0.8, "formation_energy_eV_per_atom": -3.003, "structure_is_by_analogy": true}, {"formula": "LiF", "space_group": "Fm-3m", "share_of_atoms": 0.2, "formation_energy_eV_per_atom": -3.171, "structure_is_from": "the Materials Project"}], "energy_above_that_mixture_meV_per_atom": -11}, "notes_on_the_results": {"notes": ["Through its 6 F, Li shares faces with 2 Ga. Through its 6 F, Ga shares faces with 2 Li. That count leaves out Fr.", "The formation energy is relative to bcc Fr (a calculated form, as the solid has never been made), bcc Li, α-Ga and F₂ molecules.", "The relaxed crystal is itself among the listed phases, one built by analogy with a form of Cs₂LiGaF₆.", "No moments survive from a start with parallel spins.", "The band gap is indirect, from a point near k = (0, 0.25, 0.01) to Γ. At their nearest, the two edges' k-points lie 0.29 Å⁻¹ apart. The least direct gap lies at Γ. Here k is in the reciprocal axes of the conventional cell."]}, "run_times": {"relaxation_and_ground_state": ["The learned potential PET-MAD, first guess at the structure, which DFT may not use (10 atoms): 13 s on 4 vCPUs (AMD EPYC).", "r²SCAN single point, 3 runs (10 atoms): from 7 s (36 k-points) to 22 s (60 k-points, spin-polarised) on 4 vCPUs (Intel Xeon), summing to 44 s.", "r²SCAN relaxation (10 atoms, 60 k-points, 5 steps): 31 s on 4 vCPUs (Intel Xeon).", "r²SCAN single point with band energies, 2 runs (10 atoms, 60 k-points): 12 s (bands at 15 k-points) and 18 s (bands at 52 k-points) on 4 vCPUs (Intel Xeon).", "r²SCAN+SOC single point with band energies (10 atoms, 36 k-points, bands at 9 k-points): 67 s on 4 vCPUs (Intel Xeon).", "r²SCAN+SOC single point with band energies (10 atoms, 36 k-points, with a search for the band edges over many further k-points): 30 s on 16 vCPUs (AMD EPYC).", "Together these used 20 vCPU-minutes."]}}